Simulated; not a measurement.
{"formula": "AuIrTe2", "space_group": "R-3m", "property": "spin–orbit splittings at the band edges", "method": {"name": "r²SCAN with spin–orbit coupling", "program": "dft", "known_error": "In our tests on 11 semiconductors with no atom heavier than tellurium, r²SCAN's split-off energies were typically 5% under the measured ones (in Carrier and Wei, arXiv:cond-mat/0403409), while its gaps are usually too narrow, and its spin splittings have had only one test against measurement (Sakano et al., arXiv:1205.3005)."}, "notes": ["The bands, and so the gap, were made self-consistent with spin–orbit coupling, with no atom moved.", "The remaining notes are on the crystal's structure and ground state.", "Without spin–orbit coupling, a narrow gap in r²SCAN+rVV10 of a compound of Sb, Te, Hg or Tl can be too wide as well as too narrow.", "With spin–orbit coupling a gap in r²SCAN+rVV10 is usually too narrow, so it needn't be nearer the real one than the gap without."], "values": {"r²SCAN_gap_without_the_coupling_eV": 0.34, "r²SCAN_gap_with_the_coupling_eV": 0.0}, "structure": {"cell": {"a": 3.989, "c": 23.327}, "sites": [["Au", "3a", 0, 0, 0], ["Ir", "3b", 0, 0, 0.5], ["Te", "6c", 0, 0, 0.1105]], "relaxed_in": "r²SCAN+rVV10", "starting_structure": "a calculated one from the Alexandria database"}, "ground_state": {"method": "r²SCAN+rVV10", "program": "dft", "energy_above_hull_meV_per_atom": 124, "magnetic_order": "none"}, "notes_on_the_results": {"notes": ["With the coupling any gap is under 0.05 eV in this functional, so there are no band edges to tell of.", "HSE06 with the coupling keeps a gap, of 0.34 eV.", "The remaining notes are on the crystal's structure and ground state.", "Spin–orbit coupling takes the ground state's density of states at the Fermi level from 0.00 to 0.02 per eV per atom."]}, "run_times": {"this_property": ["r²SCAN single point, 2 runs (4 atoms): 5 s (100 k-points) and 7 s (432 k-points) on 4 vCPUs (AMD EPYC).", "r²SCAN single point with band energies, 4 runs (4 atoms, 256 k-points): from 5 s (bands at 4 k-points) to 11 s (bands at 152 k-points) on 4 vCPUs (AMD EPYC), summing to 33 s.", "r²SCAN+SOC single point with band energies (4 atoms, 196 k-points, with a search for the band edges over many further k-points): 9 s on 16 vCPUs (AMD EPYC).", "Together these used 5.4 vCPU-minutes."]}}